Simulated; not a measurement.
{"material": "amorphous SiO₂/largely crystalline HfO₂ with an oxide layer of 75% Ga and 25% Tl", "family": "dipole layers between amorphous silica and largely crystalline hafnia", "design": {"dopant": "Tl", "codopant": "Ga", "share": 75}, "added_cations_1e14_per_cm2": {"Ga": 5.44, "Tl": 1.81}, "method": "Learned potentials made this structure. NEP89 quenched the two films, and PET-MAD relaxed them, and then, with every mass set to 25 u, melted the middle of the stack at 5000 K, held it at 3200 K for 4.5 ps, cooled it to 1400 K in 9 ps and then to 100 K, and relaxed it. r²SCAN at 500 eV (PAW, Γ point, dipole correction) then relaxed it for up to 12 steps, towards 0.12 eV/Å. Atoms tagged 0 stayed where the potentials put them, and those tagged 2 moved as one body. The undoped stacks' and crystalline oxides' values were calculated beforehand in the DFT code, with the same PAW files. A threshold shift is the vacuum step of a blank, which is the same stack with a layer of HfO₂, less this stack's.", "check_against_measurements": "This method missed its check: for six elements, differences between mean shifts were 0.32 V off, where 0.25 was allowed and predicting no change gives 0.44. That supports a large change's direction, and not its size. The other quantities are unchecked. No measured shift was compared for Ga. No measured shift was compared for Tl.", "limits": "There is no silicon channel, gate metal or fixed charge, and the layer was put at the interface by hand. The potentials have no explicit long-range electrostatics. PET-MAD's energies favour large dipoles more than r²SCAN's do, so it probably exaggerates differences between layers. The slab's free faces can set its gap. The melt's height is fixed by an assumed volume for each oxide, which the added thickness mostly repeats.", "note": "This is one small glass. Its step scatters from glass to glass by 0.6 to 1.2 V, depending on the layer, so only the mean of many is a prediction. A state's shares are as the DFT code divides it among the atoms, and another division would give other shares.", "zero_of_the_shifts": "The blank only adds HfO₂ to HfO₂, which should shift nothing, yet its vacuum step lies 0.26 ± 0.05 V from that of the stack with no layer, for an unknown cause. So the zero of these shifts is unsure by about that much, and those from the blank were mostly more negative than the measured ones.", "threshold_shift_of_all_cells_V": {"mean": -0.435, "standard_error": 0.077, "cells": 125, "mean_from_the_stack_with_no_layer": -0.174}, "r2SCAN": {"vacuum_step_hafnia_less_silica_eV": -0.817, "slab_gap_eV": 3.826, "highest_filled_state_shares": {"O": 0.81, "Si": 0.03, "Hf": 0.01, "Tl": 0.15, "Ga": 0.0}, "lowest_empty_state_shares": {"O": 0.5, "Si": 0.04, "Hf": 0.15, "Tl": 0.04, "Ga": 0.27}, "threshold_shift_V": 0.069, "largest_force_left_eV_per_angstrom": 0.089, "dopants": {"Ga": {"effective_coordination_number": 4.1, "oxygen_bond_angstrom": 1.88, "share_of_its_oxygens_on_Si": 0.39, "share_of_its_oxygens_on_Hf": 0.65}, "Tl": {"effective_coordination_number": 1.73, "oxygen_bond_angstrom": 2.464, "share_of_its_oxygens_on_Si": 0.33, "share_of_its_oxygens_on_Hf": 0.67}}, "Si_O_Si_bridges": 42, "oxygens_on_one_Si": 11, "O_O_bonds": 0}, "structure_from_the_learned_potentials": {"cell_angstrom": [10.5, 10.5, 28.0], "elements": "O Si Si O Si Si O O O O O O O O Si Si O Si O O Si O Si O O O O O O O O O Si Si Si Si O Si O O O O O O O O O Si Si Si O O Si O Si Si Si O O Si O Si O O O O O O O O Si O O O O Hf O Hf Hf O O Hf O O Hf O O O O O O O O O Hf O O O O Hf Hf O Hf Hf Hf O O Hf O Hf O O Hf Hf Hf O Hf O Hf Hf O Hf O O O O O O O O O O O O Hf O O Hf O O Hf Hf O O Tl O Tl Ga O O O Ga Ga Ga Ga Ga O O O O O O", "tags": "001111010100100111101010100001111000001110011111100001000101111000001001212112212111211222221112121212211222212222211212111111122121111222211212111111111111111111", "positions_angstrom": [[3.792, 8.636, 7.388], [7.759, 6.128, 5.655], [9.766, 0.947, 9.053], [5.745, 9.488, 14.462], [0.011, 8.684, 8.616], [1.549, 10.211, 10.51], [2.529, 9.743, 5.459], [4.033, 5.06, 9.548], [0.84, 8.974, 7.262], [9.742, 7.296, 8.76], [9.82, 1.981, 7.791], [0.315, 0.647, 5.771], [1.153, 8.84, 9.769], [5.934, 2.507, 5.365], [5.158, 8.145, 8.13], [6.57, 1.961, 13.685], [8.502, 3.445, 11.408], [3.143, 1.421, 8.72], [5.9, 0.522, 10.003], [5.305, 6.587, 7.747], [0.638, 8.796, 12.834], [7.894, 6.068, 7.266], [4.757, 10.012, 10.518], [7.062, 10.428, 5.319], [6.601, 3.041, 9.489], [6.581, 5.103, 5.207], [7.075, 1.338, 7.517], [5.059, 8.904, 5.082], [7.426, 7.683, 5.246], [4.978, 8.61, 9.698], [3.136, 10.281, 14.462], [5.074, 1.368, 13.874], [7.467, 4.175, 10.376], [0.003, 4.905, 5.794], [1.467, 10.311, 6.544], [2.9, 5.617, 5.588], [6.392, 8.9, 7.387], [5.436, 4.038, 5.672], [2.046, 4.801, 11.24], [4.582, 9.869, 12.1], [8.621, 1.272, 10.114], [0.161, 3.307, 5.641], [8.515, 2.015, 5.468], [6.48, 5.097, 11.25], [9.728, 8.542, 12.166], [0.692, 0.934, 9.886], [2.74, 2.796, 9.428], [8.533, 1.843, 11.63], [6.12, 1.642, 8.808], [7.073, 1.446, 5.899], [10.377, 5.223, 7.393], [4.625, 1.343, 8.097], [3.629, 8.592, 5.752], [8.508, 5.03, 9.451], [6.535, 8.962, 5.748], [9.963, 1.967, 6.171], [4.356, 5.309, 8.012], [4.252, 3.288, 11.517], [9.2, 5.596, 5.073], [3.23, 3.981, 10.5], [3.179, 0.172, 9.989], [4.57, 10.312, 13.727], [9.457, 9.915, 8.628], [1.372, 5.433, 5.12], [4.016, 4.548, 5.001], [2.956, 5.472, 7.214], [5.168, 4.098, 7.288], [2.117, 0.875, 7.618], [9.679, 1.36, 12.625], [3.246, 7.139, 5.181], [9.157, 5.873, 8.246], [7.088, 1.432, 12.239], [4.339, 7.428, 22.999], [9.128, 4.345, 17.244], [0.842, 10.242, 22.954], [4.488, 2.586, 17.601], [5.905, 9.112, 17.405], [0.841, 3.622, 21.464], [4.342, 8.874, 21.477], [0.408, 1.535, 15.251], [6.094, 5.037, 20.982], [2.617, 5.215, 18.799], [4.008, 5.377, 13.445], [6.416, 3.558, 13.779], [4.341, 3.621, 21.466], [7.919, 9.182, 19.212], [1.69, 7.568, 12.853], [6.093, 10.287, 20.992], [0.84, 4.988, 22.939], [7.839, 10.242, 22.953], [7.843, 4.989, 22.939], [2.592, 5.036, 20.983], [7.893, 3.956, 19.433], [7.805, 6.459, 19.165], [2.596, 10.478, 18.928], [7.839, 2.184, 22.995], [1.0, 3.84, 19.052], [7.839, 7.429, 22.997], [5.672, 1.054, 16.915], [6.09, 6.284, 22.569], [7.706, 7.922, 17.584], [4.339, 2.182, 22.997], [0.841, 8.876, 21.479], [1.601, 0.029, 15.71], [5.994, 0.028, 18.862], [2.592, 2.507, 21.182], [9.591, 7.761, 21.187], [7.841, 8.875, 21.478], [9.59, 10.288, 20.997], [6.147, 5.241, 18.832], [6.09, 7.761, 21.186], [2.59, 10.288, 20.995], [9.59, 6.282, 22.569], [9.589, 1.04, 22.578], [2.591, 6.284, 22.569], [4.165, 7.247, 15.579], [9.51, 5.433, 18.848], [0.841, 2.184, 22.994], [9.582, 0.123, 18.771], [6.09, 1.036, 22.576], [6.185, 6.596, 17.264], [0.904, 7.894, 17.771], [0.181, 9.811, 17.163], [4.3, 1.198, 19.092], [2.351, 6.534, 17.172], [6.25, 3.613, 17.517], [9.595, 7.112, 17.396], [9.59, 2.509, 21.183], [4.345, 10.24, 22.951], [4.256, 9.14, 19.343], [4.342, 4.988, 22.939], [4.315, 6.371, 18.935], [0.328, 9.566, 14.317], [0.862, 1.05, 19.345], [4.353, 7.794, 17.445], [9.592, 5.036, 20.982], [6.089, 2.508, 21.183], [7.84, 3.623, 21.464], [2.592, 7.762, 21.187], [4.285, 3.841, 19.289], [3.251, 5.553, 15.388], [2.591, 1.039, 22.577], [0.933, 9.037, 19.405], [0.841, 7.428, 22.998], [9.715, 4.239, 14.746], [1.556, 5.333, 14.447], [7.59, 7.75, 12.6], [0.856, 2.354, 17.997], [7.664, 1.183, 18.804], [2.4, 1.472, 17.247], [9.644, 1.83, 17.617], [5.319, 4.394, 12.534], [9.58, 0.698, 14.313], [6.66, 10.342, 15.805], [2.174, 5.818, 12.743], [8.057, 2.874, 17.908], [1.52, 10.022, 12.068], [7.675, 1.239, 14.757], [8.159, 9.413, 16.276], [2.658, 9.192, 17.246], [0.869, 6.359, 19.16], [3.337, 4.154, 16.892]]}, "structure_after_r2SCAN": {"cell_angstrom": [10.5, 10.5, 28.0], "elements": "O Si Si O Si Si O O O O O O O O Si Si O Si O O Si O Si O O O O O O O O O Si Si Si Si O Si O O O O O O O O O Si Si Si O O Si O Si Si Si O O Si O Si O O O O O O O O Si O O O O Hf O Hf Hf O O Hf O O Hf O O O O O O O O O Hf O O O O Hf Hf O Hf Hf Hf O O Hf O Hf O O Hf Hf Hf O Hf O Hf Hf O Hf O O O O O O O O O O O O Hf O O Hf O O Hf Hf O O Tl O Tl Ga O O O Ga Ga Ga Ga Ga O O O O O O", "tags": "001111010100100111101010100001111000001110011111100001000101111000001001212112212111211222221112121212211222212222211212111111122121111222211212111111111111111111", "positions_angstrom": [[3.792, 8.636, 7.388], [7.759, 6.128, 5.655], [9.806, 0.933, 9.046], [5.994, 9.22, 14.271], [0.024, 8.671, 8.616], [1.603, 10.165, 10.482], [2.529, 9.743, 5.459], [4.056, 5.029, 9.547], [0.84, 8.974, 7.262], [9.732, 7.297, 8.759], [9.82, 1.981, 7.791], [0.315, 0.647, 5.771], [1.205, 8.805, 9.728], [5.934, 2.507, 5.365], [5.158, 8.145, 8.13], [6.723, 1.761, 13.718], [8.555, 3.391, 11.41], [3.149, 1.405, 8.713], [5.937, 0.5, 9.971], [5.305, 6.587, 7.747], [0.717, 8.668, 12.718], [7.894, 6.068, 7.266], [4.802, 9.992, 10.486], [7.062, 10.428, 5.319], [6.653, 3.02, 9.472], [6.581, 5.103, 5.207], [7.075, 1.338, 7.517], [5.059, 8.904, 5.082], [7.426, 7.683, 5.246], [4.997, 8.583, 9.69], [3.341, 9.928, 14.405], [5.24, 1.138, 13.948], [7.532, 4.122, 10.368], [0.003, 4.905, 5.794], [1.467, 10.311, 6.544], [2.9, 5.617, 5.588], [6.392, 8.9, 7.387], [5.436, 4.038, 5.672], [2.096, 4.653, 11.257], [4.677, 9.799, 12.05], [8.673, 1.25, 10.109], [0.161, 3.307, 5.641], [8.515, 2.015, 5.468], [6.543, 5.022, 11.254], [9.826, 8.5, 11.988], [0.734, 0.89, 9.88], [2.726, 2.78, 9.386], [8.627, 1.792, 11.631], [6.125, 1.639, 8.799], [7.073, 1.446, 5.899], [10.377, 5.223, 7.393], [4.625, 1.343, 8.097], [3.629, 8.592, 5.752], [8.552, 5.004, 9.45], [6.535, 8.962, 5.748], [9.963, 1.967, 6.171], [4.356, 5.309, 8.012], [4.351, 3.129, 11.395], [9.2, 5.596, 5.073], [3.286, 3.902, 10.476], [3.221, 0.152, 9.964], [4.764, 10.085, 13.692], [9.477, 9.906, 8.625], [1.372, 5.433, 5.12], [4.016, 4.548, 5.001], [2.956, 5.472, 7.214], [5.168, 4.098, 7.288], [2.117, 0.875, 7.618], [9.817, 1.327, 12.584], [3.246, 7.139, 5.181], [9.157, 5.873, 8.246], [7.21, 1.294, 12.239], [4.699, 6.95, 22.836], [9.482, 3.898, 17.088], [1.201, 9.764, 22.791], [4.805, 2.15, 17.451], [6.25, 8.668, 17.253], [1.201, 3.145, 21.301], [4.701, 8.396, 21.314], [0.704, 1.295, 15.182], [6.453, 4.56, 20.819], [2.971, 4.768, 18.666], [4.101, 5.156, 13.311], [6.5, 3.356, 13.771], [4.7, 3.144, 21.303], [8.298, 8.721, 19.033], [1.719, 7.408, 12.765], [6.453, 9.81, 20.829], [1.2, 4.51, 22.776], [8.198, 9.764, 22.79], [8.203, 4.511, 22.776], [2.951, 4.558, 20.82], [8.254, 3.499, 19.267], [8.157, 6.008, 18.995], [2.93, 10.038, 18.779], [8.198, 1.706, 22.832], [1.339, 3.403, 18.905], [8.198, 6.951, 22.834], [5.969, 0.601, 16.787], [6.45, 5.806, 22.406], [8.063, 7.483, 17.395], [4.699, 1.704, 22.834], [1.201, 8.398, 21.316], [1.797, -0.306, 15.623], [6.314, -0.418, 18.711], [2.951, 2.03, 21.019], [9.951, 7.283, 21.024], [8.2, 8.397, 21.315], [9.949, 9.81, 20.834], [6.508, 4.795, 18.674], [6.45, 7.283, 21.023], [2.95, 9.811, 20.832], [9.95, 5.805, 22.406], [9.949, 0.563, 22.415], [2.95, 5.806, 22.406], [4.512, 6.822, 15.458], [9.866, 4.988, 18.696], [1.2, 1.706, 22.831], [9.903, -0.317, 18.665], [6.45, 0.559, 22.413], [6.534, 6.158, 17.118], [1.246, 7.454, 17.63], [0.463, 9.375, 17.031], [4.629, 0.751, 18.942], [2.715, 6.116, 17.07], [6.592, 3.156, 17.365], [9.947, 6.662, 17.228], [9.95, 2.031, 21.02], [4.704, 9.762, 22.788], [4.6, 8.683, 19.178], [4.702, 4.51, 22.776], [4.676, 5.909, 18.801], [0.418, 9.403, 14.199], [1.206, 0.611, 19.202], [4.706, 7.356, 17.328], [9.951, 4.558, 20.818], [6.449, 2.031, 21.02], [8.199, 3.145, 21.302], [2.951, 7.284, 21.024], [4.63, 3.38, 19.129], [3.506, 5.184, 15.291], [2.95, 0.561, 22.414], [1.28, 8.591, 19.252], [1.2, 6.95, 22.835], [9.932, 4.06, 14.642], [1.728, 5.182, 14.453], [7.623, 7.777, 12.223], [1.168, 1.926, 17.857], [7.98, 0.729, 18.662], [2.704, 1.053, 17.103], [9.959, 1.384, 17.516], [5.43, 4.177, 12.471], [9.817, 0.568, 14.231], [6.96, 9.938, 15.662], [2.271, 5.684, 12.736], [8.384, 2.422, 17.74], [1.65, 9.908, 12.027], [7.889, 1.018, 14.716], [8.444, 8.962, 16.044], [2.961, 8.768, 17.098], [1.218, 5.923, 19.016], [3.653, 3.723, 16.742]]}, "run_times": ["melt and quench of 2 cells with the learned potential PET-MAD, 64 runs (162 atoms): 3,101 to 7,456 s each on 4 vCPUs (AMD EPYC, Intel Xeon).", "r²SCAN relaxation, 126 runs (162 atoms): 112 to 1,014 s each on 16 vCPUs (AMD EPYC, Intel Xeon).", "HSE06 single point, 4 runs (162 atoms): 435 to 557 s each on 16 vCPUs (AMD EPYC)."]}